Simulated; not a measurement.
{"film": "amorphous Ga–Zn oxide (Ga:Zn = 5:1)", "defect": "an oxygen vacancy", "method": "Plane-wave PAW DFT in VASP 6.6.1, with the potentials In_d, Ga_d_GW, Zn, O and H, at 450 eV, in a periodic amorphous cell of about 72 metal atoms, made self-consistent at the one k-point (¼, ¼, ¼). Each run begins with a rough one in PBEsol, which in a charged cell gives a BRMIX warning, as it starts from neutral atoms. Every run is a single point at a structure that r²SCAN relaxed in our DFT code, in a cell that a learned potential had quenched. A defect's structure is a minimum from a search about one site. It needn't be the lowest there, nor its charge the stable one. The cell has one defect for about 100 O, and a uniform background cancels any charge. Its O are matched to the perfect film's by the least movement, which also names any vacant site, and a distance from the defect is from the nearest of that site and its H. r²SCAN and LAK are meta-GGAs, and HSE06 is a screened hybrid. A shift is a core electron's binding energy, as XPS sees it, less its element's mean in the perfect cell. An initial-state shift has no hole, and is that of the depth of r²SCAN's 1s level, for the metals too. A shift with the hole comes from the cost in total energy of taking an electron from one atom's O 1s, In 3d, Ga 2p or Zn 2p shell and out of the cell, while the valence electrons relax, without spin, and the atoms and the other core electrons are held. That cost less the 1s level's depth is set against its mean over eight O, or two atoms of that metal, drawn at random from the perfect cell, and the difference is added to the initial-state shift. A defect's cell is aligned with the perfect one on the levels of the half of the atoms that lie furthest from the defect. The atoms described are any hydroxyl's O, the nearest metal to any H on metal and, where electrons are trapped, the nearby metal or pair of metals whose spheres gain most s electrons in r²SCAN. Beside an H, those must also match the metals that hold the electrons in our DFT code. If that leaves no O or no metal, the most changed one is added, which is that within 4 Å whose 1s level the defect moves most, up or down. In, Ga and Zn count as bonded to O within 2.65, 2.35 and 2.5 Å, and to H within 2.45, 2.2 and 2.25, and H to O within 1.3.", "film's_making": "The film is modelled by 8 cubic, periodic and stoichiometric cells of 174 atoms, with no surface and no hydrogen of their own. A learned potential cooled each from a melt, at 10 K/ps from 1,900 to 700 K, at no pressure. r²SCAN relaxed the cells to zero pressure, though a cube keeps a shear stress of about 1 GPa, and aged them: it put a vacancy (neutral, and +2) or a proton at each O, or a hydride beside each metal atom, relaxed, undid that and relaxed again, and kept any form that was over 0.04 eV lower with no O–O or metal–metal bond. A wider search can still find lower ones. A sputtered or ALD film isn't made so, and its structure may differ.", "known_errors": "An initial-state shift can have the wrong sign beside a defect: in our first 450 or so defects, r²SCAN's hole added 0.4 to 1.0 eV at a hydroxyl, and took 0.3 to 1.0 eV from a metal with trapped electrons, 0.2 ± 0.1 from a hydride's metal and 0.1 ± 0.2 from an O beside a vacancy. Beside a charged defect that was alone, with no free carriers, the shifts would be roughly 0.2 eV higher for each positive charge and lower for each negative one, which can be 100% of them, and that isn't added. The few drawn atoms leave the zero of the shifts with a hole unsure by about 0.04 eV, or 8% of a shift of 0.5 eV. In five defects' cells, a cutoff of 600 eV or four k-points moved r²SCAN's shifts by at most 0.01 eV, or 2% of their mean size. Between gases, such shifts were within about 5% of those of PySCF with all electrons, though each metal had only two or three gases. No larger cell was tried, and no second code has repeated a film.", "lab_check": "Against hydroxyls' measured O 1s shifts in eight crystalline hydroxides and oxyhydroxides, r²SCAN's were 14% (0.16 eV) off on average, mostly too small, which passes our bar of 25%. LAK's and HSE06's were 12% off. In amorphous InGaZnO₄, ZnGa₂O₄ and ZnAl₂O₄, seven separations of O 1s from a metal's line, less the same in that metal's own oxide, were 92% (0.23 eV) off in r²SCAN, which misses that bar, though the sources themselves scatter by 0.1 to 0.3 eV. The shifts of metal–metal bonds in GaSe and InSe had the right sign and were 33% too small, but are too few for a test. No shift at a vacancy or a hydride was checked.", "series": "XPS shifts: oxygen vacancies in amorphous Ga–Zn oxide (Ga:Zn = 5:1)", "cell": {"name": "cell 8, site 161", "atoms_with_no_defect": "Ga60 Zn12 O102", "side_Å": 12.8, "film's_density_g/cm³": 5.2}, "charge": "0", "metals_about_the_vacant_site_in_the_perfect_film": "Ga2Zn", "atoms_within_4_Å_of_the_defect_or_described_below,_by_their_numbers_in_this_cell,_xyz_in_Å": "the vacant site: 0.00 0.00 0.00; Ga 3: 0.74 1.10 0.91; Ga 38: 1.19 -1.17 0.24; Zn 71: -2.32 -0.54 -1.04; O 99: -0.30 2.60 0.53; O 127: 1.00 -2.16 -1.33; O 137: 0.42 0.67 2.77; O 108: -1.79 -2.26 -0.40; O 92: 0.82 -2.29 1.66; Ga 12: -0.07 -1.17 2.78; O 152: -1.42 0.25 -2.71; O 165: 2.46 1.77 0.48; O 129: -1.78 -1.45 2.20; O 151: 3.01 -0.97 0.40; Ga 13: 0.18 1.12 -3.07; O 100: 1.74 0.18 -2.86; Ga 32: -0.56 -3.16 -1.40; O 171: 0.25 2.89 -2.38; Ga 54: 3.71 0.61 -0.38; Ga 2: 0.49 3.71 -0.76; O 148: -3.72 0.66 -0.75; Ga 45: 2.39 -1.76 -2.52", "atoms": [{"line": "O 1s of atom 137", "is": "the most changed O within 4 Å", "neighbours_(and_how_many_O_each_metal_has)": "Ga at 1.85 Å (4 O), Ga at 1.90 Å (4 O), Ga at 1.94 Å (3 O)", "from_the_defect_Å": 2.88, "in_the_perfect_film": "Ga at 1.87 Å (4 O), Ga at 1.87 Å (4 O), Ga at 1.92 Å (4 O)", "moved_from_there_Å": 0.05, "initial-state_shift_in_r²SCAN_eV": 0.52, "of_which_the_change_from_the_perfect_film_eV": -0.37, "shift_with_the_hole_eV": {"r²SCAN": 0.45, "LAK": 0.46, "HSE06": 0.47}}, {"line": "Ga 2p of atom 3", "is": "a metal with a share of the trapped electrons", "neighbours": "O at 1.87, 1.89 and 1.94 Å; nearest metal Ga at 2.40 Å", "from_the_defect_Å": 1.61, "in_the_perfect_film": "O at 1.83, 1.84, 1.84 and 1.87 Å; nearest metal Ga at 2.95 Å", "moved_from_there_Å": 0.24, "s_electrons_gained_in_r²SCAN": 0.1, "initial-state_shift_in_r²SCAN_eV": 0.11, "of_which_the_change_from_the_perfect_film_eV": -0.03, "shift_with_the_hole_eV": {"r²SCAN": -0.28, "LAK": -0.26, "HSE06": -0.28}}, {"line": "Ga 2p of atom 38", "is": "a metal with a share of the trapped electrons", "neighbours": "O at 1.84, 1.84 and 1.87 Å; nearest metal Ga at 2.40 Å", "from_the_defect_Å": 1.68, "in_the_perfect_film": "O at 1.81, 1.81, 1.83 and 1.86 Å; nearest metal Ga at 2.89 Å", "moved_from_there_Å": 0.32, "s_electrons_gained_in_r²SCAN": 0.08, "initial-state_shift_in_r²SCAN_eV": -0.28, "of_which_the_change_from_the_perfect_film_eV": 0.06, "shift_with_the_hole_eV": {"r²SCAN": -0.7, "LAK": -0.71, "HSE06": -0.72}}], "other_atoms_within_4_Å": {"columns": "the atom (and its neighbours), its distance from the defect in Å, its initial-state shift in r²SCAN, and the change in that from the perfect film, in eV", "rows": ["Zn 71 (3 O, was 4 O) 2.59 0.89 0.62", "O 99 (Ga3) 2.67 0.36 -0.08", "O 127 (Ga3) 2.73 0.40 0.00", "O 108 (Ga2Zn) 2.91 0.20 0.34", "O 92 (Ga2Zn) 2.94 -0.44 -0.17", "Ga 12 (4 O) 3.01 -0.08 -0.15", "O 152 (Ga2Zn) 3.07 0.45 0.35", "O 165 (Ga3) 3.07 -0.35 -0.26", "O 129 (Ga3) 3.18 -0.34 -0.02", "O 151 (Ga3) 3.19 -0.84 -0.21", "Ga 13 (4 O) 3.28 0.41 0.17", "O 100 (Ga3) 3.35 0.17 -0.04", "Ga 32 (4 O) 3.50 0.02 0.15", "O 171 (Ga3) 3.75 0.59 0.00", "Ga 54 (5 O) 3.78 0.05 -0.12", "Ga 2 (4 O) 3.82 0.08 -0.10", "O 148 (GaZn2, was Ga2Zn) 3.86 -0.27 -0.32", "Ga 45 (5 O) 3.89 0.11 -0.04"]}, "initial-state_shifts_in_r²SCAN_of_the_cell's_101_O": {"mean_change_from_the_perfect_film_of_the_12_within_4_Å_eV": -0.06, "greatest_eV": {"here": 1.11, "at_the_same_sites_in_the_perfect_film": 0.9}, "number_over_+0.8_eV": {"here": 2, "at_the_same_sites_in_the_perfect_film": 2}}, "mean_seconds_for_one_hole_on_16_vCPUs,_with_the_last_two_starting_from_r²SCAN's_orbitals": {"the start in PBEsol": 261, "r²SCAN": 269, "LAK": 309, "HSE06": 2299}, "run_times": ["r²SCAN ground state, with core levels and field gradients, in VASP, 2 runs (173 to 174 atoms): 616 to 838 s each on 16 vCPUs (Intel Xeon).", "single points with a core hole in r²SCAN, then LAK, then HSE06, in VASP, 3 runs (173 atoms): 2,925 to 3,564 s each on 16 vCPUs (AMD EPYC, Intel Xeon).", "LAK ground state, with core levels and field gradients, in VASP (173 atoms): 826 s on 16 vCPUs (AMD EPYC).", "HSE06 ground state, with core levels and field gradients, in VASP (173 atoms): 3,213 s on 16 vCPUs (AMD EPYC)."]}